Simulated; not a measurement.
{"formula": "YCoRuGa2", "space_group": "I-4m2", "property": "Bader charges", "method": {"name": "r²SCAN, with Bader's analysis of the density", "program": "our DFT code", "known_error": "In our tests on over 100 crystals, our DFT code's and VASP's mean charges of an element differed by 0.01 e in the median, and by about 0.3 e at most, in perchlorates, where our DFT code's match a calculation with all the electrons."}, "notes": ["A Bader charge is not an oxidation state: in a salt it's usually smaller, and in an alloy it also counts how the atoms share the space.", "Our own script averages the atoms' charges, and gives any maximum of the density on a bond between two like atoms of a non-metal or metalloid to those atoms.", "Electrons between the atoms, as in an electride, count as an atom's unless the density has a maximum there.", "The remaining notes are on the crystal's structure and ground state.", "r²SCAN puts the magnetic metals Cr, Fe and Co too low in energy beside many of their compounds, so one that has been made can seem unstable, most of all where that element is among its competing phases."], "caution": "The crystal's structure or ground state is in some doubt; see the notes after the results.", "values": {"mean_charges_e": {"Y": 1.79, "Co": -0.42, "Ru": -0.94, "Ga": -0.22}, "mean_basin_volumes_Å3": {"Y": 15.6, "Co": 15.5, "Ru": 20.7, "Ga": 16.6}}, "structure": {"cell": {"a": 4.218, "c": 9.573}, "sites": [["Y", "2a", 0, 0, 0], ["Co", "2c", 0, 0.5, 0.25], ["Ru", "2d", 0, 0.5, 0.75], ["Ga", "4e", 0, 0, 0.3669]], "relaxed_in": "r²SCAN", "starting_structure": "a calculated one from the Alexandria database"}, "ground_state": {"method": "r²SCAN", "program": "our DFT code", "energy_above_hull_meV_per_atom": 119, "magnetic_order": "ferrimagnetic"}, "notes_on_the_results": {"notes": ["The remaining notes are on the crystal's structure and ground state.", "DFT often gives a metal weak moments that the real one lacks, so this one's may not be real."]}, "run_times": {"this_property": ["Our DFT code, r²SCAN single point with Bader charges (5 atoms, 1,152 k-points, spin-polarised): 1.8 min on 4 vCPUs (AMD EPYC)."]}}